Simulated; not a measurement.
{"formula": "Ba3Mg3Zn8", "space_group": "Immm", "property": "electric field gradients and quadrupole couplings", "method": {"name": "r²SCAN", "program": "dft", "known_error": "In our tests on 74 crystals, 83 quadrupole couplings of various elements lay typically 10% from the measured ones, and within 25% four times in five, though small ones can be far off."}, "notes": ["The gradients are for atoms at rest. Vzz is the tensor's principal value of largest size. A coupling is the size of eQVzz/h, for the isotope's tabulated quadrupole moment Q (Stone, IAEA, INDC(NDS)-0833, 2021). A site's number counts its element's sites in the structure's order."], "caution": "Some of these results are doubtful; see the notes after them.", "values": {"sites": {"Ba1": {"Vzz_1e21_V_per_m2": -1.85, "asymmetry": 0.06, "isotope": "137Ba", "quadrupole_coupling_size_MHz": 10.5, "highest_NQR_line_MHz": 5.27}, "Ba2": {"Vzz_1e21_V_per_m2": -5.43, "asymmetry": 0.82, "isotope": "137Ba", "quadrupole_coupling_size_MHz": 31.0, "highest_NQR_line_MHz": 17.1}, "Mg1": {"Vzz_1e21_V_per_m2": -0.48, "asymmetry": 0.68, "isotope": "25Mg", "quadrupole_coupling_size_MHz": 2.33, "highest_NQR_line_MHz": 0.649}, "Mg2": {"Vzz_1e21_V_per_m2": -0.57, "asymmetry": 0.8, "isotope": "25Mg", "quadrupole_coupling_size_MHz": 2.74, "highest_NQR_line_MHz": 0.751}, "Zn1": {"Vzz_1e21_V_per_m2": 4.85, "asymmetry": 0.55, "Vzz_axis": "at 69° to its shortest bond (to Zn)", "isotope": "67Zn", "quadrupole_coupling_size_MHz": 14.3, "highest_NQR_line_MHz": 4.07}, "Zn2": {"Vzz_1e21_V_per_m2": 3.01, "asymmetry": 0.91, "Vzz_axis": "at 83° to its shortest bond (to Zn)", "isotope": "67Zn", "quadrupole_coupling_size_MHz": 8.89, "highest_NQR_line_MHz": 2.39}}}, "structure": {"cell": {"a": 4.803, "b": 9.537, "c": 14.539}, "sites": [["Ba", "2a", 0, 0, 0], ["Ba", "4i", 0, 0, 0.2965], ["Mg", "2d", 0.5, 0, 0.5], ["Mg", "4h", 0, 0.1975, 0.5], ["Zn", "8l", 0, 0.2776, 0.1421], ["Zn", "8l", 0, 0.3558, 0.3331]], "relaxed_in": "r²SCAN", "starting_structure": "a calculated one from the Alexandria database"}, "ground_state": {"method": "r²SCAN", "program": "dft", "energy_above_hull_meV_per_atom": 53, "magnetic_order": "none"}, "notes_on_the_results": {"notes": ["At Ba1, Ba2, Mg1 and Mg2, a coarser mesh of k-points may change the gradient by up to a quarter, or by 0.04 × 10²¹ V/m² where it is small.", "Where the asymmetry is near 1, Vzz's sign and axis say little.", "The remaining notes are on the crystal's structure and ground state.", "Started from a learned potential's guess instead, DFT relaxes the crystal into another form, with space group Immm and 24.64 Å³ per atom, which is 5 meV per atom lower."]}, "run_times": {"this_property": ["r²SCAN single point with electric field gradients, 2 runs (14 atoms): 13 s (300 k-points) and 22 s (675 k-points) on 16 vCPUs (AMD EPYC)."]}}